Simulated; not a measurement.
{"formula": "CaGa2O4", "space_group": "P2_1/c", "property": "point defect", "of": {"defect": "Ga on Ca's site", "site": ["Ca", "4e", 0.4615, 0.236, 0.1468]}, "method": {"name": "r²SCAN supercell at one k-point, searched from several starting structures in PBEsol, corrected for its size, and set against HSE06's band edges", "program": "VASP 6.6.1, with our DFT code for the band edges and the permittivity, and pydefect 0.10.1 for the correction", "known_error": "This sort of defect wasn't checked systematically, but donors' levels deeper than 0.1 eV were 0.4 eV from measured ones on average, and anion vacancies' 0.6 eV; formation energies were 0.5 eV off for Schottky and Frenkel pairs, nearly all in halides, and a like calculation of neutral oxygen vacancies was 0.8 eV off."}, "notes": ["Charges from +1 to −1 were calculated, in a supercell of 112 atoms whose images lie 11.9 Å apart. There, at one mean-value k-point, away from Γ, VASP relaxed twelve defect structures with PBEsol, and then, with r²SCAN, the best at each charge that the defect held. A relaxation stops, often at its first step in the second functional, once it is predicted to gain under 4 meV more in the first or 8 meV in the second, and that gain is counted. One that runs out of steps may have up to 50 meV left. The size correction (after Kumagai and Oba) uses a static permittivity of 9.2 to 11.5 by axis. Of two sites it is on the one that is lowest at a charge of +1, by 0.27 eV in PBEsol. Its other charges were started only there, and on another site its levels may differ.", "The remaining notes are on the crystal's structure and ground state.", "The gap in r²SCAN is typically 20 to 30% too narrow, by our tests."], "caution": "Some of these results are doubtful; see the notes after them.", "structure": {"cell": {"a": 7.967, "b": 8.807, "c": 10.588, "beta": 94.86}, "sites": [["Ca", "4e", -0.0009, 0.2127, 0.1297], ["Ca", "4e", 0.4615, 0.236, 0.1468], ["Ga", "4e", 0.1749, 0.554, 0.1392], ["Ga", "4e", 0.2356, 0.059, 0.3698], ["Ga", "4e", 0.2898, 0.6096, 0.6177], ["Ga", "4e", 0.3011, 0.0951, 0.8907], ["O", "4e", 0.029, 0.5285, 0.825], ["O", "4e", 0.1362, 0.7426, 0.0702], ["O", "4e", 0.2085, 0.0703, 0.044], ["O", "4e", 0.2317, 0.2454, 0.2856], ["O", "4e", 0.2753, 0.0848, 0.5411], ["O", "4e", 0.2752, 0.587, 0.303], ["O", "4e", 0.3723, 0.5633, 0.7819], ["O", "4e", 0.4871, 0.6639, 0.5525]], "relaxed_in": "r²SCAN", "starting_structure": "a measured one from the Crystallography Open Database"}, "values": {"host_band_gap_eV": 4.88, "stable_charges": [1, -1], "further_charges_may_be_stable": true, "transition_levels": [{"charges": "+1/-1", "above_valence_band_eV": 3.98, "below_conduction_band_eV": 0.9}], "formation_energy_with_fermi_level_at_valence_band_top_eV": {"+1": -1.93, "0": 2.05, "-1": 6.03}, "formation_energy_with_fermi_level_in_mid_gap_eV": 0.51, "growth_for_these_energies": {"favours_the_defect": "most", "chemical_potentials_from_elements_at_0_K_eV": {"Ga": -0.14, "Ca": -3.33}, "in_equilibrium_with": ["solid CaGa₄O₇ from the Materials Project", "solid Ca₃Ga₄O₉ from the Materials Project", "solid GaO from our own calculations"]}, "opposite_growth": {"chemical_potentials_from_elements_at_0_K_eV": {"Ga": -3.59, "Ca": -5.62}, "in_equilibrium_with": ["O₂ gas at 1000 K and 1 bar", "solid CaGa₄O₇ from the Materials Project", "solid Ca₃Ga₄O₉ from the Materials Project"], "adds_to_formation_energy_eV": 1.15}, "capture_of_a_carrier": {"charge_before": -1, "captures": "hole", "zero_phonon_line_eV": 3.98, "relaxation_energy_eV": 1.27, "mean_phonon_energy_meV": 48, "huang_rhys_factor": 26.3, "classical_barrier_to_nonradiative_capture_eV": 1.44, "emission_peak_if_radiative_eV": 2.71, "emission_width_at_300_K_eV": 0.68}}, "ground_state": {"method": "r²SCAN", "program": "our DFT code", "energy_above_hull_meV_per_atom": 1, "magnetic_order": "none"}, "notes_on_the_results": {"notes": ["Aligned by the mean electrostatic potential, HSE06's valence-band top lies 0.77 eV below r²SCAN's, and its conduction-band bottom 0.35 eV above r²SCAN's, whose gap is 3.76 eV with the supercell's settings. Unless it is said below, a deep level stays put while those edges move, so its depth changes by that edge's shift.", "The level (+1/−1) takes more than one electron at once, but there the charge 0 lies 0.00 eV higher, so near that a negative U isn't shown.", "At a charge of +1, it has 5 O at 1.91 to 2.16 Å, where Ca had 6 O at 2.27 to 2.65 Å (of which 1 O is now 3.07 Å away). At a charge of −1, it has 3 O at 2.16 to 2.27 Å, where Ca had 6 O at 2.27 to 2.65 Å (of which 3 O are now 2.80 to 3.09 Å away).", "These energies put the crystal 1 meV per atom above its competing phases of other formulas, which is within the functional's error, so it is taken as level with them, which narrows the chemical potentials' range or fixes them.", "At a charge of −1 the defect can capture a hole from the valence-band top, which frees 3.98 eV. The atoms then move, by 3.9 amu^½ Å in mass-weighted distance, and give 1.27 eV to phonons, so the emission peaks at 2.71 eV. Of that relaxation, 0.36 eV is the correction for the cell's size, mostly for the ions' polarisation beyond it. The motion and its forces are only those within the cell. By the forces that set off that motion, the phonons' mean energy is 48 meV, and so the Huang–Rhys factor is 26. That makes the band 0.58 eV wide at half its height in the cold, and 0.68 eV at 300 K. The two states' parabolas cross 1.4 eV up, which is the classical barrier to capture without light. Any error in HSE06's gap passes into these energies. This capture is at the level (0/−1), 3.98 eV above the valence-band top and 0.91 eV below the conduction-band bottom. That isn't among the levels above, since the state at a charge of 0 misses being stable by 0.00 eV where it comes nearest. In that state, with one unpaired electron and 51% of the atoms' spin on one Ga, it has 3 O at 1.96 to 2.00 Å, where Ca had 6 O at 2.27 to 2.65 Å (of which 3 O are now 2.73 to 3.07 Å away), and lies 0.4 Å off the site. Stiff modes rule the phonons' mean energy, so the Huang–Rhys factor is a lower bound. The hole is taken from its band's edge, though by this method it first traps itself in this crystal, by 1.22 eV, which would lower the zero-phonon line by as much. In our tests in GaN, this method's emission peaks were 0.15 to 0.9 eV too low.", "O₂ is taken as no richer than at 1000 K and 1 bar, and all else is at 0 K. With the Fermi level less than 1.93 eV above the valence-band top its energy is below zero, so it would form until it had pushed the Fermi level back.", "Only the nearest neighbours are listed, so longer bonds may be left out. HSE06 often makes so wide a gap too narrow, by a few tenths of an eV or, in the widest, by over 2 eV, so levels may lie further from one edge or both than is given, and one just inside the true gap may be missed. The edges' error also passes into the formation energies of charged states, and of those with a shallow or localised carrier.", "Another form of this crystal is 3 meV per atom lower, so this one may be unstable to a distortion that this supercell can't hold."]}, "run_times": {"this_property": ["Our DFT code, r²SCAN single point (56 atoms, 18 k-points): 14 s on 16 vCPUs (AMD EPYC).", "Our DFT code, HSE06 single point (56 atoms, 8 k-points): 2.6 min on 32 vCPUs (AMD EPYC).", "Our DFT code, r²SCAN single point with band energies (56 atoms, 36 k-points, bands at 4 k-points): 22 s on 16 vCPUs (AMD EPYC).", "Our DFT code, r²SCAN DFPT Γ-point phonons, permittivity and Born charges with their ground state (56 atoms, 18 k-points, further k-points of its own for the field's response): 12 min on 16 vCPUs (AMD EPYC).", "pydefect, finite-size charge corrections, 12 runs: 2 to 3 s each on 4 vCPUs (AMD EPYC), summing to 31 s.", "Its runs, timed or not, include those on the perfect crystal, and any on an element, but not those behind its hull of competing phases."]}}